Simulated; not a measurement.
{"series": "Layers of Sc(Cp)* (Cp is cyclopentadienyl, C5H5), on the faces of conductors", "what_changes": "the face", "about": "These values are gathered from the members' own records, and the series may have further members that aren't given here. A pair of members is compared in the methods that have both. The methods disagree on it if two put it in opposite orders, each by more than any stated margin, and it's otherwise too close to tell if one is within that margin. Signs are counted likewise. A percentage is null where the mean size is within the margin. Agreement between methods doesn't show that they're right.", "quantities": [{"quantity": "the rise in the mean energy of a copy from a lone one to 1.5 a nm², with the layer's energy taken as linear between the calculated counts, in eV", "methods_and_checks": ["Plane-wave PAW DFT. rev-vdW-DF2 made the structures and vibrations, from starts that learned potentials proposed, and r²SCAN+rVV10, optB88-vdW and RPBE are single points on those structures. optB88-vdW is close kin to rev-vdW-DF2, so their agreement shows little. RPBE has no dispersion, so it binds large fragments too weakly, to the slab and to each other. A star marks what is adsorbed. Energies are electronic, with no zero-point energy unless they say so. PET-MAD ran with D3 dispersion. Each layer is the lowest that was found with every copy whole and touching the slab, and with no atom of the slab over about 1.8 Å from its site. It has to repeat with the cell, so an order that doesn't fit is missed. Copies may not come within bonding distance, of about 1.25 single bonds, except by metal, Si or B atoms, or as bare P. Nothing here tests a layer against breaking up, or against a compound of the film. Against the 7 densest layers seen in vacuum on Ru and Rh, the mean absolute error was 0.10 of a layer (17% of the mean size) in rev-vdW-DF2, 0.14 (23%) in r²SCAN+rVV10, 0.10 (17%) in optB88-vdW and 0.08 (14%) in RPBE. Ours end where one more molecule binds by under 30 kT, partly at assumed temperatures, and Cl's and Br's were 56% and 31% too dense in rev-vdW-DF2, though slow sticking may limit the measured ones. Against 2 measured falls of binding with coverage on Ru, the mean absolute error was 0.18 eV (41% of the mean size) in rev-vdW-DF2, 0.15 (34%) in r²SCAN+rVV10, 0.18 (40%) in optB88-vdW and 0.07 (16%) in RPBE. So rev-vdW-DF2 met our pass mark (20% in the layers, and 0.2 eV and 50% in the falls). No measured case was of a large ligand, or on Mo or a compound."], "members": [{"member": "Al₃Sc(111)", "note": "Its own record lists doubts.", "rev-vdW-DF2": -0.03, "r²SCAN+rVV10": -0.02, "optB88-vdW": -0.04, "RPBE": 0.08}, {"member": "ScSi(010)", "note": "Its own record lists doubts.", "rev-vdW-DF2": -0.54, "r²SCAN+rVV10": -0.46, "optB88-vdW": -0.54, "RPBE": -0.47}], "agreement": {"margin": 0.03, "all methods but RPBE": {"on_each_member's_sign": {"agree": 1, "disagree": 0, "too_close_to_tell": 1}, "on_each_pair's_order": {"agree": 1, "disagree": 0}}, "all methods": {"on_each_member's_sign": {"agree": 1, "disagree": 1}, "on_each_pair's_order": {"agree": 1, "disagree": 0}}, "r²SCAN+rVV10 against rev-vdW-DF2": {"on_each_member's_sign": {"agree": 1, "disagree": 0, "too_close_to_tell": 1}, "on_each_pair's_order": {"agree": 1, "disagree": 0}, "mean_difference": 0.045, "mean_absolute_difference_as_percent_of_the_mean_size": 15.8, "mean_absolute_difference_in_changes_between_members_as_percent_of_their_mean_size": 13.7}, "optB88-vdW against rev-vdW-DF2": {"on_each_member's_sign": {"agree": 1, "disagree": 0, "too_close_to_tell": 1}, "on_each_pair's_order": {"agree": 1, "disagree": 0}, "mean_difference": -0.005, "mean_absolute_difference_as_percent_of_the_mean_size": 1.8, "mean_absolute_difference_in_changes_between_members_as_percent_of_their_mean_size": 2.0}, "RPBE against rev-vdW-DF2": {"on_each_member's_sign": {"agree": 1, "disagree": 0, "too_close_to_tell": 1}, "on_each_pair's_order": {"agree": 1, "disagree": 0}, "mean_difference": 0.09, "mean_absolute_difference_as_percent_of_the_mean_size": 31.6, "mean_absolute_difference_in_changes_between_members_as_percent_of_their_mean_size": 7.8}}}]}